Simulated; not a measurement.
{"material": "amorphous Sb₂₂Ag₉Te₆₉", "family": "selector and phase-change alloys", "design": {"base": "Te", "second": "Sb", "second_percent": 22, "third": "Ag", "third_percent": 9, "fourth": null, "fourth_percent": 0}, "nominal_atomic_percent": {"Ag": 9.0, "Sb": 22.0, "Te": 69.0}, "method": "The learned potential PET-MAD-S 1.6 cooled 6 melts of about 100 atoms (starting temperature 1000 to 1100 K) at 7.7 to 8.9 K/ps, under 1 GPa and with its pressure corrected to DFT's, to 45% of their starting temperature, and then to 300 K in a few ps. r²SCAN+rVV10 then relaxed each glass's atoms and volume at 0 K. The melts were cooled under a load, which was chosen to bring six trial glasses near their measured densities. So fast a quench leaves more disorder than a real glass has, and the composition may really crystallise or unmix. VASP then calculated the cells in r²SCAN+rVV10 at one k-point, without spin. A cell counts as relaxed if no force is over 0.15 eV/Å. A learned potential proposes how the ions follow a strain or a field, and directions in which it slides are pinned. That can leave one cell's modulus a fifth too high. The moduli are Voigt's averages, an upper bound. Neighbours are counted within 0.4 Å of the sum of their covalent radii but not across four-membered rings, and their means are over the atoms. The mean bond length averages each kind of bond's median. The formation energy is from the elements' crystals and molecules, whose runs had their own cutoff and k-meshes, with no correction. The electrons' responses are plain r²SCAN's. The spectrum is of independent electrons on a finer mesh, with the empty bands raised by HSE06's shift. Tauc's line is fitted where α is 100,000 to 400,000 per cm. The index is at 1550 nm, from that spectrum alone. The index leaves out the defects' absorption, below the Tauc gap or under 0.25 eV in r²SCAN. A nearly gapless cell's index can be a fifth from the others'.", "check_against_measurements": {"summary": "Against measurements on chalcogenide films and glasses, this method's mean error, and its root-mean-square error in a change, were: density 3% low and 4% (32 cases, and 1 with no value); Young's modulus 14% low and 20% (32 cases); index 7% high and 11% (18 cases); dielectric constant κ 4% high and 24% (8 cases, and 2 with no value); Tauc gap 22% low and 29% (27 cases). Over amorphous materials of all sorts, they were 1% high and 2% for 50 bond lengths, and 1% high and 13% for 53 coordination numbers. Between like materials the Tauc gap did no better than predicting no change. There were too few cases to judge dielectric constant κ. No formation energy or thermal conductivity was compared.", "properties": {"density": {"bar": "met", "least_change_taken_as_resolved": "10%"}, "Young's modulus": {"bar": "missed, with an error in a change of 20%, against a bar of 13% and 44% for predicting no change", "least_change_taken_as_resolved": "22%"}, "refractive index": {"bar": "missed, with an error in a change of 11%, against a bar of 3.5% and 22% for predicting no change", "least_change_taken_as_resolved": "13%"}, "mean bond length": {"bar": "missed, with an error in a change of 2.7% among films, against a bar of 2% and 22% for predicting no change", "least_change_taken_as_resolved": "4%"}, "mean coordination number": {"bar": "missed, with an error in a change of 13% (15% among films), against a bar of 10% and 69% for predicting no change", "least_change_taken_as_resolved": "17%"}}, "failed": {"Tauc gap, between like materials": "an error in a change of 29%, against a bar of 9% and 24% for predicting no change"}}, "remarks": ["Tauc's line is fitted to the cells' mean r²SCAN spectrum of independent electrons, raised by that much, where α is 100,000 to 400,000 cm⁻¹."], "density_g_per_cm3": {"mean": 6.114, "standard_error": 0.019, "cells": 6}, "youngs_modulus_gpa": {"mean": 21.771, "standard_error": 0.65, "cells": 6}, "refractive_index": {"mean": 5.101, "standard_error": 0.083, "cells": 4}, "tauc_gap_ev": {"mean": 0.475, "standard_error": 0.044, "cells": 4}, "mean_coordination": {"mean": 2.987, "standard_error": 0.026, "cells": 6}, "mean_bond_length_angstrom": {"mean": 2.885, "standard_error": 0.005, "cells": 6}, "formation_energy_ev_per_atom": {"mean": 0.037, "standard_error": 0.003, "cells": 6}, "reuss_lower_bound_on_youngs_modulus_gpa": 18.124, "neighbours": {"Ag": {"Ag": {"number": 0.222, "median_distance_angstrom": 3.115}, "Sb": {"number": 0.222, "median_distance_angstrom": 3.054}, "Te": {"number": 3.963, "median_distance_angstrom": 2.827}}, "Sb": {"Ag": {"number": 0.091, "median_distance_angstrom": 3.054}, "Sb": {"number": 0.076, "median_distance_angstrom": 2.957}, "Te": {"number": 3.288, "median_distance_angstrom": 2.911}}, "Te": {"Ag": {"number": 0.517, "median_distance_angstrom": 2.827}, "Sb": {"number": 1.048, "median_distance_angstrom": 2.911}, "Te": {"number": 1.087, "median_distance_angstrom": 2.873}}}, "spectrum": {"note": "Near and below the gap it includes the defect states that so fast a quench leaves.", "photon_energy_ev": [0.5, 1.0, 1.5, 2.0, 2.5, 3.0, 3.5], "epsilon_2": [14.555, 12.097, 19.137, 23.588, 23.141, 19.183, 14.637]}, "notes_on_the_results": {"remarks": ["Cell 1 gave no response to a field. Its gap in r²SCAN is under 0.25 eV, which is too narrow for a finite field.", "Cell 2 gave no response to a field. Its gap in r²SCAN is under 0.25 eV, which is too narrow for a finite field.", "Cell 3 gave no response to a field. Its Born charges missed their sum rule by over 0.1 e an atom, as a stalled run's can, and it is left out.", "Cell 4 gave no response to a field. Its gap in r²SCAN is under 0.25 eV, which is too narrow for a finite field.", "HSE06's highest filled and lowest empty levels at Γ, which may be a defect's, lie 0.27, 0.35, 0.76, 0.36 eV apart in the cells. It puts the six levels on each side of the gap 0.24 eV further apart, on average, than r²SCAN does.", "The cells' own indices are 4.908, 5.055, 5.309, 5.154, and those cells' mean density is 6.099 g/cm³.", "These cells' mean spectrum absorbs at the index's wavelength (α is about 80,000 cm⁻¹), so that figure is the real part."]}, "run_times": ["melt and quench on the learned potential PET-MAD-S 1.6 (with VASP's single points, to correct its pressure), 6 runs (97 to 103 atoms): 4,858 to 7,178 s each on 4 vCPUs (AMD EPYC, Intel Xeon).", "r²SCAN+rVV10 relaxation in VASP, 6 runs (97 to 103 atoms): 1,146 to 2,031 s each on 16 vCPUs (AMD EPYC).", "r²SCAN response to a field in VASP, with no result, 3 runs: 110 to 197 s each on 16 vCPUs (AMD EPYC).", "r²SCAN+rVV10 elastic constants in VASP, 6 runs (97 to 103 atoms): 1,099 to 1,792 s each on 16 vCPUs (AMD EPYC, Intel Xeon).", "HSE06 levels in VASP, 4 runs (97 to 103 atoms): 269 to 327 s each on 16 vCPUs (AMD EPYC, Intel Xeon).", "r²SCAN optical spectrum in VASP, 4 runs (97 to 103 atoms): 590 to 815 s each on 16 vCPUs (AMD EPYC).", "r²SCAN response to a field in VASP (97 atoms): 10,049 s on 16 vCPUs (AMD EPYC)."]}